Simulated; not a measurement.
{"formula": "Ba2ScPuS6", "space_group": "P2_1/c", "property": "Bader charges", "method": {"name": "r²SCAN+rVV10, with Bader's analysis of the density", "program": "our DFT code", "known_error": "In our tests on over 100 crystals, our DFT code's and VASP's mean charges of an element differed by 0.01 e in the median, and by about 0.3 e at most, in perchlorates, where our DFT code's match a calculation with all the electrons."}, "notes": ["A Bader charge is not an oxidation state: in a salt it's usually smaller, and in an alloy it also counts how the atoms share the space.", "Our own script averages the atoms' charges, and gives any maximum of the density on a bond between two like atoms of a non-metal or metalloid to those atoms.", "The values leave out spin–orbit coupling.", "The remaining notes are on the crystal's structure and ground state.", "A partly filled 5f shell has several states in r²SCAN, and a calculation can end in one that is up to 0.1 eV per atom above the lowest, with another gap and another ranking of the magnetic orders.", "r²SCAN puts the filled 5f levels of plutonium too high and the empty ones too low, so the real gap may be much wider than r²SCAN's.", "r²SCAN+rVV10 can choose the wrong magnetic order, or give one to a crystal that really has none."], "caution": "The crystal's structure or ground state is in some doubt; see the notes after the results.", "structure": {"cell": {"a": 7.073, "b": 7.169, "c": 12.292, "beta": 124.96}, "sites": [["Ba", "4e", 0.2379, 0.0491, 0.7488], ["Sc", "2a", 0, 0, 0], ["Pu", "2d", 0.5, 0, 0.5], ["S", "4e", 0.1713, 0.2108, 0.4632], ["S", "4e", 0.255, 0.7075, 0.465], ["S", "4e", 0.3171, 0.0073, 0.2482]], "relaxed_in": "r²SCAN+rVV10", "starting_structure": "a calculated one from the Alexandria database"}, "values": {"mean_charges_e": {"Ba": 1.52, "Sc": 1.87, "Pu": 1.95, "S": -1.14}, "mean_basin_volumes_Å3": {"Ba": 26.6, "Sc": 10.0, "Pu": 17.3, "S": 29.1}}, "ground_state": {"method": "r²SCAN+rVV10", "program": "our DFT code", "energy_above_hull_meV_per_atom": 68, "magnetic_order": "antiferromagnetic"}, "notes_on_the_results": {"notes": ["The remaining notes are on the crystal's structure and ground state.", "The ground state's moments on plutonium are the spins alone, without the orbital moments that spin–orbit coupling brings. The real moments on plutonium, and their order, may be quite different, or they may vanish."]}, "run_times": {"this_property": ["Our DFT code, r²SCAN+rVV10 single point with Bader charges (40 atoms, 48 k-points, spin-polarised): 2.3 min on 16 vCPUs (AMD EPYC)."]}}